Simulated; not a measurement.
{"formula": "C20H14F2", "space_group": "P2_1/c", "property": "Bader charges", "method": {"name": "r²SCAN+rVV10, with Bader's analysis of the density", "program": "our DFT code", "known_error": "In our tests on over 100 crystals, our DFT code's and VASP's mean charges of an element differed by 0.01 e in the median, and by about 0.3 e at most, in perchlorates, where our DFT code's match a calculation with all the electrons."}, "notes": ["Sites are numbered by element in the order of the structure's list, and are given only where an element's atoms differ by 0.05 e or more.", "A Bader charge is not an oxidation state: in a salt it's usually smaller, and in an alloy it also counts how the atoms share the space.", "Our own script averages the atoms' charges, and gives any maximum of the density on a bond between two like atoms of a non-metal or metalloid to those atoms.", "The remaining notes are on the crystal's structure and ground state.", "In a crystal of molecules, the gap in r²SCAN+rVV10 was typically 35 to 45% narrower than by G₀W₀ in our tests."], "structure": {"cell": {"a": 8.133, "b": 12.474, "c": 6.567, "beta": 99.97}, "sites": [["C", "4e", 0.0077, 0.1639, 0.4869], ["C", "4e", 0.0331, 0.1099, 0.6787], ["C", "4e", 0.0804, 0.5017, 0.5604], ["C", "4e", 0.1046, 0.5581, 0.7549], ["C", "4e", 0.1463, 0.6673, 0.1386], ["C", "4e", 0.1946, 0.1063, 0.8065], ["C", "4e", 0.2142, 0.0514, 0.9892], ["C", "4e", 0.2619, 0.5627, 0.8845], ["C", "4e", 0.2778, 0.6156, 0.0695], ["C", "4e", 0.3396, 0.1631, 0.7421], ["H", "4e", 0.112, 0.2031, 0.4359], ["H", "4e", 0.166, 0.7069, 0.2875], ["H", "4e", 0.3152, 0.249, 0.719], ["H", "4e", 0.3379, 0.0491, 0.0818], ["H", "4e", 0.3707, 0.5243, 0.8435], ["H", "4e", 0.3663, 0.1324, 0.5951], ["H", "4e", 0.4518, 0.1542, 0.8589], ["F", "4e", 0.4295, 0.6168, 0.1941]], "relaxed_in": "r²SCAN+rVV10", "starting_structure": "a measured one from the Crystallography Open Database"}, "values": {"mean_charges_e": {"C": 0.03, "H": 0.05, "F": -0.7}, "charges_of_unlike_sites_e": {"C1": -0.03, "C2": 0.0, "C3": -0.01, "C4": 0.0, "C5": 0.01, "C6": -0.01, "C7": -0.04, "C8": 0.01, "C9": 0.43, "C10": -0.02, "H1": 0.06, "H2": 0.09, "H3": 0.03, "H4": 0.05, "H5": 0.08, "H6": 0.03, "H7": 0.03}, "mean_basin_volumes_Å3": {"C": 10.0, "H": 6.4, "F": 16.1}}, "ground_state": {"method": "r²SCAN+rVV10", "program": "our DFT code", "energy_above_hull_meV_per_atom": 149, "magnetic_order": "none"}, "run_times": {"this_property": ["Our DFT code, r²SCAN+rVV10 single point with Bader charges (72 atoms, 60 k-points): 32 s on 16 vCPUs (AMD EPYC)."]}}